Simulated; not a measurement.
{"formula": "BeHBr", "space_group": "Cmc2_1", "property": "spin–orbit splittings at the band edges", "method": {"name": "r²SCAN with spin–orbit coupling", "program": "dft", "known_error": "In our tests on 11 semiconductors with no atom heavier than tellurium, r²SCAN's split-off energies were typically 5% under the measured ones (in Carrier and Wei, arXiv:cond-mat/0403409), while its gaps are usually too narrow, and its spin splittings have had only one test against measurement (Sakano et al., arXiv:1205.3005)."}, "notes": ["The bands, and so the gap, were made self-consistent with spin–orbit coupling, with no atom moved.", "Coordinates of k are in the reciprocal axes of the conventional cell.", "The remaining notes are on the crystal's structure and ground state.", "The gap in r²SCAN+rVV10 is typically 20 to 30% too narrow, by our tests."], "structure": {"cell": {"a": 3.497, "b": 13.547, "c": 4.137}, "sites": [["Be", "4a", 0, 0.0547, 0], ["H", "4a", 0, 0.038, 0.3403], ["Br", "4a", 0, 0.3546, 0.3888]], "relaxed_in": "r²SCAN+rVV10", "starting_structure": "a guess, made by putting other elements into another crystal's structure, and relaxing or resizing it with learned potentials"}, "values": {"r²SCAN_gap_without_the_coupling_eV": 5.47, "r²SCAN_gap_with_the_coupling_eV": 5.44, "valence_top_at": "near k = (0, 0.33, 0.31)", "conduction_bottom_at": "near k = (0, 1, 0.08)", "valence_spin_splitting_meV": 11, "conduction_spin_splitting_meV": 0}, "ground_state": {"method": "r²SCAN+rVV10", "program": "dft", "energy_above_hull_meV_per_atom": 0, "magnetic_order": "none"}, "notes_on_the_results": {"notes": ["Without the coupling, neither edge is a threefold level that lies clear of the other bands, so no split-off energy is given.", "Spins at the valence edge: the band's two branches lie 11 meV apart, with their spins along [1 0 0]. The edge is a valley away from the k-points at which time reversal makes them meet, so it has no linear coefficient.", "Spins at the conduction edge: the band's two branches lie within 1 meV of each other. The edge lies 0.127 Å⁻¹ from the zone-boundary point k = (0, 1, 0), where time reversal makes them meet, and 9.8 meV lower than the band there. That is more than the splitting, so the edge has been moved by something else, and no linear coefficient describes it. Close to that point the band's branches part by 2αk, with α of 0.10 eV Å along [1 0 0], under 0.05 along [0 1 0], and next to nothing at right angles to both, which doesn't count as the edge's."]}, "run_times": {"this_property": ["r²SCAN single point, 2 runs (6 atoms): 6 s (100 k-points) and 10 s (450 k-points) on 4 vCPUs (Intel Xeon).", "r²SCAN single point with band energies, 3 runs (6 atoms, 100 k-points): from 7 s (bands at 37 k-points) to 12 s (bands at 116 k-points) on 4 vCPUs (Intel Xeon), summing to 26 s.", "r²SCAN+SOC single point with band energies (6 atoms, 100 k-points, with a search for the band edges over many further k-points): 13 s on 16 vCPUs (Intel Xeon).", "Together these used 6.3 vCPU-minutes."]}}